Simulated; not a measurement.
{"formula": "RbGaPaCl6", "space_group": "P-31c", "property": "electric field gradients and quadrupole couplings", "method": {"name": "r²SCAN+rVV10", "program": "dft", "known_error": "In our tests on 74 crystals, none a known magnet or with a U, 83 quadrupole couplings lay typically 10% from the measured ones, but small ones can be far off, and in four salts with nearly degenerate d orbitals Fe's Mössbauer splittings were mostly 1.6 to 3 times too large."}, "notes": ["The gradients are for atoms at rest. Vzz is the tensor's principal value of largest size. A coupling is the size of eQVzz/h, for the isotope's tabulated quadrupole moment Q (Stone, IAEA, INDC(NDS)-0833, 2021).", "Spin–orbit coupling is left out, which can move the gradients at and beside Pa. In our tests it moved some heavy elements' by next to nothing, and Bi's in Bi₂Se₃ by over half.", "The gradients are those of the magnetic state, whose order, uneven filling of the orbitals or slight distortion can give a site a gradient or an asymmetry that the structure's symmetry forbids. Where it makes a site's atoms differ, the largest is given. An NQR line leaves out the hyperfine field of that order, which would split it.", "The remaining notes are on the crystal's structure and ground state.", "Few compounds of Pa have been made, so a missing competing phase is likelier than usual.", "A partly filled 5f shell has several states in r²SCAN, and a calculation can end in one that is up to 0.1 eV per atom above the lowest, with another gap and another ranking of the magnetic orders.", "r²SCAN puts the filled 5f levels of protactinium too high and the empty ones too low, so the real gap may be much wider than r²SCAN's, as it was by 1.5 to 2 eV in our tests of three dioxides.", "With spin–orbit coupling a gap in r²SCAN+rVV10 is usually too narrow, so it needn't be nearer the real one than the gap without.", "r²SCAN+rVV10 can choose the wrong magnetic order, or give one to a crystal that really has none."], "caution": "The crystal's structure or ground state is in some doubt; see the notes after the results.", "structure": {"cell": {"a": 7.774, "c": 11.186}, "sites": [["Rb", "2c", "1/3", "2/3", 0.25], ["Ga", "2b", 0, 0, 0], ["Pa", "2d", "2/3", "1/3", 0.25], ["Cl", "12i", 0.0595, 0.3772, 0.6165]], "relaxed_in": "r²SCAN+rVV10", "starting_structure": "a calculated one from the Alexandria database"}, "values": {"sites": {"Rb": {"Vzz_1e21_V_per_m2": 2.24, "asymmetry": 0.0, "isotope": "87Rb", "quadrupole_coupling_size_MHz": 7.24, "highest_NQR_line_MHz": 3.62}, "Ga": {"Vzz_1e21_V_per_m2": 1.44, "asymmetry": 0.0, "isotope": "69Ga", "quadrupole_coupling_size_MHz": 5.96, "highest_NQR_line_MHz": 2.98}, "Pa": {"Vzz_1e21_V_per_m2": null}, "Cl": {"Vzz_1e21_V_per_m2": 4.26, "asymmetry": 0.56, "Vzz_axis": "at 20° to its shortest bond (to Pa)", "isotope": "35Cl", "quadrupole_coupling_size_MHz": 8.41, "highest_NQR_line_MHz": 4.42}}}, "ground_state": {"method": "r²SCAN+rVV10", "program": "dft", "energy_above_hull_meV_per_atom": 93, "magnetic_order": "ferromagnetic", "kind_of_order_is_decided_in_this_method": false}, "notes_on_the_results": {"notes": ["In 10²¹ V/m², Vzz comes out as +5.75 (asymmetry 0.00) at Pa. That isn't given as a value, since the f shell may be partly filled, and this calculation can't be relied on for which of its orbitals are filled.", "By Löwdin's projections, Cl's p orbital along the axis of Vzz holds 1.72 electrons, and the two across it 1.84 each on average. These counts move charge from anions to cations, so they compare only between sites with like neighbours, and to about 0.03 electron. In our tests an imbalance of under 0.2 electron followed the gradient poorly.", "The remaining notes are on the crystal's structure and ground state.", "The ground state's moments on protactinium are the spins alone, without the orbital moments that spin–orbit coupling brings. The real moments on protactinium, and their order, may be quite different, or they may vanish.", "The magnetic order is undecided, since the lowest states are too close to rank with confidence. The spins lie 7.2 Å or more apart and hardly couple, so they would be paramagnetic at all but the lowest temperatures."]}, "run_times": {"this_property": ["r²SCAN+rVV10 single point with electric field gradients (18 atoms, 81 k-points, spin-polarised): 42 s on 16 vCPUs (Intel Xeon).", "r²SCAN+rVV10 single point (18 atoms, 81 k-points, spin-polarised): 46 s on 16 vCPUs (Intel Xeon).", "Together these used 23 vCPU-minutes."]}}